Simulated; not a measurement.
{"formula": "CaAu2Zn6", "space_group": "P4/mmm", "property": "plasma frequency and Fermi velocity", "method": {"name": "r²SCAN", "program": "The DFT code and BoltzTraP2 26.3.1", "known_error": "In our tests on 28 metals, its plasma frequencies missed the measured ones by 13% in the median and were mostly too high, most of all in the magnets Fe and FeSn, at 1.7 and 2.6 times the measured."}, "notes": ["BoltzTraP2 interpolated the bands from 845 irreducible k-points. The sums over the Fermi surface are at 300 K, without spin–orbit coupling. The plasma frequency is Drude's, unscreened. All electrons are taken to have one mean free path λ, which isn't calculated. Correlations that make electrons heavier are left out."], "structure": {"cell": {"a": 4.017, "c": 9.639}, "sites": [["Ca", "1a", 0, 0, 0], ["Au", "2h", 0.5, 0.5, 0.1416], ["Zn", "1b", 0, 0, 0.5], ["Zn", "1d", 0.5, 0.5, 0.5], ["Zn", "4i", 0, 0.5, 0.3158]], "relaxed_in": "r²SCAN", "starting_structure": "a calculated one from the Alexandria database"}, "values": {"plasma_frequency_eV": 7.11, "rms_fermi_velocity_1e5_m_per_s": 10.8, "resistivity_times_mean_free_path_1e-16_ohm_m2": 11.1, "lowest_plasma_frequency_eV": 6.09, "highest_plasma_frequency_eV": 7.57, "resistivity_times_mean_free_path_along_best_axis_1e-16_ohm_m2": 9.79, "resistivity_times_mean_free_path_along_worst_axis_1e-16_ohm_m2": 14.9}, "ground_state": {"method": "r²SCAN", "program": "dft", "energy_above_hull_meV_per_atom": 62, "magnetic_order": "none"}, "notes_on_the_results": {"notes": ["The plasma frequency is 7.57 eV in the ab plane and 6.09 along c, with a root mean square of 7.11. On their own k-mesh, these sums have 0.28 states per eV and atom at the Fermi level.", "The resistivity times λ is 9.79 × 10⁻¹⁶ Ω m² in the ab plane and 14.9 along c, with a harmonic mean of 11.1."]}, "run_times": {"this_property": ["r²SCAN single point with band energies (9 atoms, 294 k-points, bands at 60 k-points): 20 s on 4 vCPUs (AMD EPYC).", "r²SCAN single point with band energies, 6 runs (9 atoms, 294 k-points): from 9 s (bands at 324 k-points) to 17 s (bands at 845 k-points) on 16 vCPUs (AMD EPYC), summing to 78 s.", "BoltzTraP2, band interpolation and Boltzmann transport, 4 runs (9 atoms): from 15 s (8 bands, 324 irreducible k-points) to 18 s (8 bands, 845 irreducible k-points) on 4 vCPUs (AMD EPYC), summing to 66 s.", "Together these used 27 vCPU-minutes."]}}